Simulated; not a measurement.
{"formula": "RbH3As4O12", "space_group": "P1", "property": "relaxed structure and formation energy", "method": {"name": "r²SCAN", "program": "dft", "known_error": "On oxides and halides in our tests, it missed measured formation enthalpies by 0.07 eV per atom and volumes by 1% on average. Its competing phases and elements may have used any of our builds. Put on one zero, their energies agreed within 0.13 meV per atom in nine of ten, but about one magnetic run in fifty ended in another state."}, "notes": ["A learned potential took the relaxation's first steps, and DFT finished it. No distortion of lower symmetry was looked for, except any that an order of spins or orbitals brings, so the crystal may be unstable against one.", "The hull is built from a list of measured and predicted phases of these elements, in the same method. Most of those were relaxed by a learned potential and then loosely by DFT, which in a few left the potential's cell as it was.", "A label such as H1 counts that element's sites, in the structure's order.", "The formation energy is relative to bcc Rb, H₂ molecules, black As (not its usual form) and O₂ molecules.", "Our list of phases has no other structure of this formula, so none was compared.", "The relaxed crystal is itself among the listed phases, one from the Materials Project.", "The gap in r²SCAN is typically 20 to 30% too narrow, by our tests."], "values": {"formation_energy_eV_per_atom": -1.326, "energy_above_hull_meV_per_atom": 0, "cohesive_energy_eV_per_atom": 3.99, "band_gap_eV": 3.87, "gap_is_direct": false, "least_direct_gap_eV": 3.91, "density_g_per_cm3": 3.81, "volume_Å3_per_atom": 12.65, "magnetic_order": "none", "dimensions_of_bonding": 3, "is_polar": true, "nearest_neighbours_Å": {"H–O": 0.98, "As–O": 1.64, "Rb–O": 2.94}, "neighbours": {"Rb": "10 O at 2.94 to 3.33 Å [2 more O at 3.69 to 3.71 Å]", "H1 and H2": "1 O at 0.98 Å, facing 1 O at 1.84 to 1.85 Å (O–H···O 170°)", "H3": "1 O at 1.06 Å, facing 1 O at 1.42 Å (O–H···O 179°)", "As1 and As4": "4 O at 1.64 to 1.72 Å [AsO₄ tetrahedron, angles 105 to 116°]", "As2 and As3": "6 O at 1.76 to 1.95 Å [AsO₆ octahedron, uneven bonds, angles 82 to 94°]", "O1": "1 H at 1.42 Å (bonded to another atom), 1 As at 1.64 Å and 1 Rb at 2.94 Å", "O2, O5 and O11": "2 As at 1.71 to 1.91 Å (118 to 131° apart)", "O3, O4, O9 and O10": "2 As at 1.70 to 1.89 Å (97 to 119° apart) and 1 Rb at 2.94 to 3.27 Å", "O6 and O7": "1 H at 0.98 Å, 1 As at 1.76 Å and 2 Rb at 2.98 to 3.33 Å", "O8": "2 As at 1.70 and 1.95 Å (115° apart)", "O12": "1 H at 1.06 Å, 1 As at 1.69 Å and 1 Rb at 3.04 Å"}, "lowest_mixture_of_other_formulas": [{"formula": "H5As3O10", "space_group": "P-1", "share_of_atoms": 0.45, "formation_energy_eV_per_atom": -1.16, "structure_is_from": "the Materials Project"}, {"formula": "RbAs3O8", "space_group": "C2/c", "share_of_atoms": 0.3, "formation_energy_eV_per_atom": -1.436, "structure_is_by_analogy": true}, {"formula": "RbHAs2O6", "space_group": "P2_1/c", "share_of_atoms": 0.25, "formation_energy_eV_per_atom": -1.461, "structure_is_by_analogy": true}], "energy_above_that_mixture_meV_per_atom": -8}, "structure": {"cell": {"a": 5.185, "b": 7.068, "c": 7.826, "alpha": 116.52, "beta": 94.66, "gamma": 95.34}, "sites": [["Rb", "1a", 0.0024, 0.0014, -0.0014], ["H", "1a", 0.4884, 0.0451, 0.7038], ["H", "1a", 0.506, 0.9439, 0.2956], ["H", "1a", 0.9766, 0.5196, 0.0199], ["As", "1a", 0.1476, 0.3575, 0.6896], ["As", "1a", 0.3971, 0.6832, 0.5677], ["As", "1a", 0.5955, 0.305, 0.4367], ["As", "1a", 0.8425, 0.6319, 0.3197], ["O", "1a", 0.0921, 0.3468, 0.8891], ["O", "1a", 0.1082, 0.7732, 0.4886], ["O", "1a", 0.2191, 0.6193, 0.7361], ["O", "1a", 0.3113, 0.4109, 0.3783], ["O", "1a", 0.4136, 0.2327, 0.6071], ["O", "1a", 0.498, 0.0473, 0.2448], ["O", "1a", 0.4942, 0.9428, 0.7562], ["O", "1a", 0.581, 0.7602, 0.3955], ["O", "1a", 0.6863, 0.5807, 0.622], ["O", "1a", 0.7751, 0.3697, 0.2637], ["O", "1a", 0.8882, 0.2178, 0.51], ["O", "1a", 0.8906, 0.649, 0.1163]], "relaxed_in": "r²SCAN", "before_relaxation": {"source": "a calculated one from the Materials Project", "space_group": "P1", "cell": {"a": 5.184, "b": 7.037, "c": 7.802, "alpha": 116.46, "beta": 94.98, "gamma": 95.32}, "sites": [["Rb", "1a", 0, 0, 0], ["H", "1a", 0.4895, 0.0497, 0.7055], ["H", "1a", 0.5031, 0.94, 0.2956], ["H", "1a", 0.9786, 0.5174, 0.019], ["As", "1a", 0.1492, 0.3574, 0.6912], ["As", "1a", 0.3979, 0.6853, 0.5693], ["As", "1a", 0.5945, 0.3037, 0.4363], ["As", "1a", 0.8412, 0.6327, 0.3197], ["O", "1a", 0.0939, 0.3469, 0.8927], ["O", "1a", 0.1077, 0.7762, 0.4914], ["O", "1a", 0.2229, 0.6216, 0.7392], ["O", "1a", 0.3086, 0.4109, 0.3796], ["O", "1a", 0.416, 0.2319, 0.6091], ["O", "1a", 0.4937, 0.0444, 0.2445], ["O", "1a", 0.4981, 0.9464, 0.758], ["O", "1a", 0.5779, 0.7614, 0.3948], ["O", "1a", 0.6886, 0.5815, 0.622], ["O", "1a", 0.7713, 0.3678, 0.2626], ["O", "1a", 0.8882, 0.2158, 0.5099], ["O", "1a", 0.8905, 0.6485, 0.1148]]}}, "notes_on_the_results": {"notes": ["Through their 4 O, As1 and As4 each share corners with 3 As (As–O–As 115 to 131°). Through their 6 O, As2 and As3 each share an edge with 1 As, and corners with 3 As (As–O–As 115 to 131°). That count leaves out Rb.", "No moments survive from a start with parallel spins.", "The band gap is indirect, from the zone-boundary point k = (0, 0.5, 0) to Γ. The least direct gap lies at Γ. Here k is in the reciprocal axes of the conventional cell."]}, "run_times": {"relaxation_and_ground_state": ["The learned potential PET-MAD, first guess at the structure, which DFT may not use (20 atoms): 17 s on 4 vCPUs (Intel Xeon).", "r²SCAN single point, 2 runs (20 atoms): 36 s (160 k-points) and 44 s (45 k-points, spin-polarised) on 4 vCPUs (Intel Xeon 6975P-C).", "r²SCAN relaxation (20 atoms, 45 k-points, 10 steps): 40 s on 4 vCPUs (AMD EPYC 9R45).", "r²SCAN single point with band energies, 2 runs (20 atoms, 45 k-points): 12 s (bands at 22 k-points) and 29 s (bands at 155 k-points) on 16 vCPUs (Intel Xeon).", "Together these used 20 vCPU-minutes."]}}